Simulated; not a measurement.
{"material": "amorphous SiO₂/largely crystalline HfO₂ with an oxide layer of 50% La and 50% Th", "family": "dipole layers between amorphous silica and largely crystalline hafnia", "design": {"dopant": "Th", "codopant": "La", "share": 50}, "added_cations_1e14_per_cm2": {"La": 3.63, "Th": 3.63}, "method": "Learned potentials made this structure. NEP89 quenched the two films, and PET-MAD relaxed them, and then, with every mass set to 25 u, melted the middle of the stack at 5000 K, held it at 3200 K for 4.5 ps, cooled it to 1400 K in 9 ps and then to 100 K, and relaxed it. r²SCAN at 500 eV (PAW, Γ point, dipole correction) then relaxed it for up to 12 steps, towards 0.12 eV/Å. Atoms tagged 0 stayed where the potentials put them, and those tagged 2 moved as one body. The undoped stacks' and crystalline oxides' values were calculated beforehand in the DFT code, with the same PAW files. A threshold shift is the vacuum step of a blank, which is the same stack with a layer of HfO₂, less this stack's.", "check_against_measurements": "This method missed its check: for six elements, differences between mean shifts were 0.32 V off, where 0.25 was allowed and predicting no change gives 0.44. That supports a large change's direction, and not its size. The other quantities are unchecked. No measured shift was compared for Th.", "limits": "There is no silicon channel, gate metal or fixed charge, and the layer was put at the interface by hand. The potentials have no explicit long-range electrostatics. PET-MAD's energies favour large dipoles more than r²SCAN's do, so it probably exaggerates differences between layers. The slab's free faces can set its gap. The melt's height is fixed by an assumed volume for each oxide, which the added thickness mostly repeats.", "note": "This is one small glass. Its step scatters from glass to glass by 0.6 to 1.2 V, depending on the layer, so only the mean of many is a prediction. A state's shares are as the DFT code divides it among the atoms, and another division would give other shares.", "zero_of_the_shifts": "The blank only adds HfO₂ to HfO₂, which should shift nothing, yet its vacuum step lies 0.26 ± 0.05 V from that of the stack with no layer, for an unknown cause. So the zero of these shifts is unsure by about that much, and those from the blank were mostly more negative than the measured ones.", "threshold_shift_of_all_cells_V": {"mean": -0.472, "standard_error": 0.069, "cells": 128, "mean_from_the_stack_with_no_layer": -0.207}, "r2SCAN": {"vacuum_step_hafnia_less_silica_eV": -0.94, "slab_gap_eV": 4.082, "highest_filled_state_shares": {"O": 0.89, "Si": 0.01, "Hf": 0.02, "La": 0.02, "Th": 0.07}, "lowest_empty_state_shares": {"O": 0.39, "Si": 0.0, "Hf": 0.58, "La": 0.01, "Th": 0.02}, "threshold_shift_V": -0.067, "largest_force_left_eV_per_angstrom": 0.086, "dopants": {"La": {"effective_coordination_number": 5.12, "oxygen_bond_angstrom": 2.394, "share_of_its_oxygens_on_Si": 0.25, "share_of_its_oxygens_on_Hf": 0.65}, "Th": {"effective_coordination_number": 5.48, "oxygen_bond_angstrom": 2.315, "share_of_its_oxygens_on_Si": 0.39, "share_of_its_oxygens_on_Hf": 0.48}}, "Si_O_Si_bridges": 42, "oxygens_on_one_Si": 12, "O_O_bonds": 0}, "structure_from_the_learned_potentials": {"cell_angstrom": [10.5, 10.5, 30.0], "elements": "O Si O Si O O O O O O Si O Si O O O O Si O Si O O O Si O O Si O O O O Si Si Si O O Si O Si O O O O O O O Si Si Si O Si O Si Si O Si O O O O Si O Si Si O O O O O O Si O O Hf O O Hf Hf Hf Hf O Hf O O Hf O Hf Hf Hf Hf O Hf O O O Hf O O Hf Hf O O O O O O O O O O O Hf Hf O O O O O Hf O Hf Hf O Hf Hf O O O Hf O O O O O O O Hf O O O O O O O La O O Th O O Th O La O Th O Th O O O La O O O La O", "tags": "0111001110100100101001000110011000001110001100011101000001111011111110112112122221121222211112211221122221221212112122212112111222211211111212111111111111111111111111", "positions_angstrom": [[3.092, 1.121, 7.78], [1.753, 0.124, 13.032], [5.174, 5.786, 10.251], [6.032, 8.888, 10.97], [2.183, 6.984, 5.988], [3.866, 6.94, 8.029], [9.323, 1.575, 10.28], [9.956, 7.582, 10.57], [1.427, 2.067, 9.902], [9.058, 6.115, 8.698], [3.437, 10.04, 10.614], [5.565, 9.463, 7.621], [1.804, 0.98, 8.745], [0.454, 5.25, 10.367], [3.583, 2.873, 5.965], [0.832, 9.074, 6.627], [8.418, 3.172, 13.229], [8.568, 6.41, 7.187], [2.192, 10.115, 9.584], [7.041, 9.083, 8.183], [3.903, 4.361, 8.262], [6.229, 7.583, 11.903], [1.005, 6.893, 8.3], [4.42, 4.039, 6.748], [9.868, 6.897, 6.298], [4.511, 8.849, 10.389], [5.699, 1.272, 11.24], [9.535, 0.22, 5.619], [8.294, 2.97, 8.248], [0.024, 3.238, 11.911], [2.873, 9.844, 12.123], [8.001, 0.454, 6.151], [0.483, 0.132, 6.353], [3.167, 1.306, 6.174], [6.786, 10.088, 5.414], [8.024, 4.979, 6.564], [1.759, 5.551, 11.36], [6.012, 5.233, 12.882], [9.082, 4.044, 12.079], [7.524, 7.674, 7.429], [7.779, 2.079, 5.973], [0.487, 0.898, 7.8], [7.088, 8.868, 9.757], [9.194, 5.631, 12.468], [7.997, 10.326, 7.681], [5.934, 3.531, 6.955], [3.774, 6.914, 6.384], [8.114, 2.57, 9.8], [0.24, 1.916, 11.005], [0.519, 0.674, 12.04], [7.532, 3.424, 6.897], [3.852, 6.731, 12.566], [3.947, 5.738, 9.136], [5.308, 9.598, 6.024], [4.627, 8.132, 5.673], [0.841, 7.464, 6.776], [4.285, 0.281, 5.607], [6.713, 1.819, 10.089], [6.3, 10.289, 11.777], [1.237, 2.913, 16.248], [4.718, 3.513, 17.122], [4.343, 5.45, 5.92], [10.416, 6.479, 9.448], [5.21, 6.198, 11.863], [8.25, 3.915, 10.69], [9.104, 8.108, 13.065], [1.06, 6.768, 12.359], [2.735, 5.996, 10.162], [5.214, 1.942, 17.036], [1.712, 0.873, 5.542], [9.914, 7.097, 12.135], [5.485, 2.255, 12.45], [3.727, 3.151, 22.58], [1.372, 8.393, 18.925], [5.929, 4.46, 17.626], [8.928, 8.398, 24.534], [4.318, 8.154, 17.083], [10.224, 3.146, 24.162], [2.313, 8.399, 23.062], [4.976, 3.147, 24.164], [6.448, 10.147, 22.772], [9.133, 6.77, 20.486], [7.741, 8.465, 20.984], [8.977, 6.646, 22.577], [9.003, 10.266, 20.473], [8.927, 1.4, 24.534], [10.224, 6.646, 24.162], [10.226, 10.146, 24.163], [7.561, 1.397, 23.059], [6.266, 0.953, 18.402], [2.954, 9.796, 18.666], [3.774, 10.025, 20.521], [9.31, 4.39, 17.916], [8.976, 10.146, 22.577], [3.678, 8.4, 24.538], [3.199, 3.244, 20.186], [7.884, 6.93, 18.911], [3.678, 4.904, 24.538], [2.312, 4.9, 23.063], [6.399, 8.408, 19.378], [2.511, 4.971, 20.973], [0.869, 4.897, 24.585], [3.678, 1.4, 24.537], [8.928, 4.899, 24.535], [1.199, 6.649, 22.774], [7.475, 4.87, 15.393], [8.978, 3.147, 22.576], [6.121, 8.396, 24.582], [10.273, 1.083, 19.821], [6.45, 3.146, 22.774], [7.326, 1.15, 14.73], [4.976, 10.146, 24.164], [7.696, 5.366, 17.325], [10.425, 5.388, 20.171], [6.12, 1.397, 24.585], [4.949, 8.159, 20.772], [1.199, 3.147, 22.775], [1.199, 10.149, 22.774], [7.562, 4.897, 23.059], [7.783, 4.809, 20.883], [2.311, 1.398, 23.063], [3.866, 6.484, 20.336], [2.424, 8.428, 20.863], [7.561, 8.398, 23.059], [9.136, 8.642, 17.324], [2.69, 1.318, 20.865], [7.743, 1.43, 21.012], [3.727, 10.148, 22.579], [4.975, 6.646, 24.163], [6.448, 6.647, 22.772], [3.728, 6.65, 22.578], [10.216, 8.508, 20.234], [4.322, 3.784, 15.543], [0.87, 8.397, 24.586], [4.972, 2.121, 19.717], [8.0, 9.89, 18.685], [6.405, 3.309, 20.435], [4.935, 4.684, 20.382], [2.35, 1.397, 13.784], [0.87, 1.396, 24.586], [5.715, 9.496, 17.558], [6.12, 4.896, 24.584], [9.08, 9.562, 15.666], [5.679, 10.304, 19.937], [1.478, 1.226, 17.847], [7.459, 2.579, 18.861], [1.137, 9.483, 13.961], [6.459, 3.052, 14.302], [4.842, 7.532, 15.301], [7.953, 7.187, 16.421], [2.57, 7.554, 14.29], [5.125, 7.022, 18.548], [8.952, 0.034, 13.777], [1.305, 3.158, 19.267], [9.656, 3.288, 20.06], [2.586, 6.752, 18.75], [2.29, 3.543, 14.421], [3.433, 3.668, 18.11], [2.31, 4.44, 12.344], [0.041, 7.23, 17.81], [7.157, 6.894, 14.273], [2.49, 8.33, 16.369], [1.82, 5.644, 15.217], [0.3, 9.795, 17.865], [1.139, 5.106, 17.601], [4.287, 0.92, 10.508]]}, "structure_after_r2SCAN": {"cell_angstrom": [10.5, 10.5, 30.0], "elements": "O Si O Si O O O O O O Si O Si O O O O Si O Si O O O Si O O Si O O O O Si Si Si O O Si O Si O O O O O O O Si Si Si O Si O Si Si O Si O O O O Si O Si Si O O O O O O Si O O Hf O O Hf Hf Hf Hf O Hf O O Hf O Hf Hf Hf Hf O Hf O O O Hf O O Hf Hf O O O O O O O O O O O Hf Hf O O O O O Hf O Hf Hf O Hf Hf O O O Hf O O O O O O O Hf O O O O O O O La O O Th O O Th O La O Th O Th O O O La O O O La O", "tags": "0111001110100100101001000110011000001110001100011101000001111011111110112112122221121222211112211221122221221212112122212112111222211211111212111111111111111111111111", "positions_angstrom": [[3.092, 1.121, 7.78], [1.806, 0.157, 13.013], [5.19, 5.756, 10.226], [6.036, 8.891, 10.954], [2.183, 6.984, 5.988], [3.866, 6.94, 8.029], [9.358, 1.591, 10.276], [9.998, 7.553, 10.57], [1.457, 2.094, 9.879], [9.058, 6.115, 8.698], [3.463, 10.052, 10.588], [5.565, 9.463, 7.621], [1.804, 0.98, 8.745], [0.487, 5.214, 10.317], [3.583, 2.873, 5.965], [0.832, 9.074, 6.627], [8.456, 3.077, 13.157], [8.568, 6.41, 7.187], [2.196, 10.118, 9.582], [7.041, 9.083, 8.183], [3.903, 4.361, 8.262], [6.246, 7.576, 11.87], [1.005, 6.893, 8.3], [4.42, 4.039, 6.748], [9.868, 6.897, 6.298], [4.526, 8.853, 10.352], [5.7, 1.281, 11.256], [9.535, 0.22, 5.619], [8.294, 2.97, 8.248], [0.075, 3.26, 11.892], [2.93, 9.862, 12.111], [8.001, 0.454, 6.151], [0.483, 0.132, 6.353], [3.167, 1.306, 6.174], [6.786, 10.088, 5.414], [8.024, 4.979, 6.564], [1.79, 5.527, 11.308], [6.092, 5.203, 12.831], [9.114, 4.017, 12.06], [7.524, 7.674, 7.429], [7.779, 2.079, 5.973], [0.487, 0.898, 7.8], [7.11, 8.875, 9.755], [9.235, 5.594, 12.476], [7.997, 10.326, 7.681], [5.934, 3.531, 6.955], [3.774, 6.914, 6.384], [8.134, 2.575, 9.805], [0.279, 1.94, 10.988], [0.583, 0.7, 12.011], [7.532, 3.424, 6.897], [3.899, 6.675, 12.534], [3.947, 5.738, 9.136], [5.308, 9.598, 6.024], [4.627, 8.132, 5.673], [0.841, 7.464, 6.776], [4.285, 0.281, 5.607], [6.739, 1.83, 10.124], [6.297, 10.286, 11.772], [1.439, 3.034, 16.141], [4.91, 3.653, 17.024], [4.343, 5.45, 5.92], [10.426, 6.457, 9.438], [5.263, 6.168, 11.837], [8.291, 3.937, 10.664], [9.153, 8.07, 13.036], [1.1, 6.699, 12.351], [2.739, 6.073, 10.134], [5.476, 2.111, 16.836], [1.712, 0.873, 5.542], [9.965, 7.051, 12.126], [5.479, 2.236, 12.491], [3.966, 3.278, 22.418], [1.595, 8.509, 18.695], [6.104, 4.594, 17.572], [9.166, 8.524, 24.372], [4.479, 8.181, 17.012], [10.463, 3.273, 24.0], [2.552, 8.526, 22.9], [5.215, 3.274, 24.002], [6.686, 10.274, 22.61], [9.376, 6.902, 20.319], [7.971, 8.593, 20.829], [9.215, 6.773, 22.415], [9.215, 10.381, 20.304], [9.166, 1.526, 24.372], [10.463, 6.773, 24.0], [10.464, 10.273, 24.001], [7.8, 1.524, 22.897], [6.479, 1.054, 18.222], [3.139, 9.965, 18.516], [3.98, 10.143, 20.36], [9.542, 4.479, 17.817], [9.215, 10.273, 22.415], [3.917, 8.527, 24.376], [3.416, 3.364, 20.051], [8.125, 7.078, 18.745], [3.916, 5.03, 24.376], [2.55, 5.027, 22.901], [6.606, 8.532, 19.247], [2.734, 5.113, 20.809], [1.107, 5.024, 24.423], [3.916, 1.527, 24.375], [9.166, 5.025, 24.373], [1.438, 6.776, 22.612], [7.643, 4.832, 15.328], [9.216, 3.274, 22.414], [6.36, 8.523, 24.42], [10.475, 1.194, 19.638], [6.688, 3.273, 22.612], [7.364, 1.093, 14.679], [5.214, 10.273, 24.002], [7.911, 5.412, 17.225], [10.659, 5.508, 20.054], [6.359, 1.524, 24.423], [5.165, 8.303, 20.643], [1.437, 3.274, 22.613], [1.438, 10.276, 22.612], [7.801, 5.024, 22.897], [8.007, 4.924, 20.712], [2.55, 1.525, 22.901], [4.094, 6.616, 20.19], [2.645, 8.53, 20.684], [7.8, 8.524, 22.897], [9.31, 8.698, 17.198], [2.923, 1.441, 20.728], [7.986, 1.559, 20.852], [3.966, 10.275, 22.417], [5.214, 6.773, 24.001], [6.686, 6.773, 22.61], [3.966, 6.777, 22.416], [10.432, 8.641, 20.037], [4.486, 3.964, 15.462], [1.108, 8.524, 24.424], [5.188, 2.254, 19.533], [8.184, 10.019, 18.522], [6.614, 3.438, 20.255], [5.151, 4.81, 20.264], [2.414, 1.419, 13.77], [1.108, 1.523, 24.424], [5.87, 9.565, 17.425], [6.359, 5.023, 24.422], [9.166, 9.574, 15.536], [5.88, 10.444, 19.782], [1.642, 1.332, 17.717], [7.671, 2.676, 18.692], [1.192, 9.498, 13.915], [6.547, 3.038, 14.31], [4.962, 7.571, 15.22], [8.182, 7.182, 16.274], [2.684, 7.635, 14.227], [5.4, 7.094, 18.461], [8.956, 0.038, 13.645], [1.519, 3.265, 19.16], [9.893, 3.402, 19.956], [2.889, 6.908, 18.53], [2.476, 3.615, 14.295], [3.62, 3.774, 17.992], [2.406, 4.358, 12.169], [0.258, 7.308, 17.67], [7.252, 6.886, 14.21], [2.642, 8.431, 16.324], [1.966, 5.703, 15.101], [0.47, 9.882, 17.665], [1.357, 5.186, 17.476], [4.304, 0.937, 10.487]]}, "run_times": ["melt and quench of 2 cells with the learned potential PET-MAD, 64 runs (166 atoms): 2,621 to 6,286 s each on 4 vCPUs (AMD EPYC, Intel Xeon).", "r²SCAN relaxation, 128 runs (166 atoms): 142 to 2,035 s each on 16 vCPUs (AMD EPYC, Intel Xeon).", "HSE06 single point, 4 runs (166 atoms): 445 to 639 s each on 16 vCPUs (AMD EPYC)."]}